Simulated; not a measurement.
{"series": "H at one C vacancy (at C125, a vacancy of C) in a stack of SiO₂ on the polar faces of 4H-SiC, by the number of passivating atoms", "what_changes": "the number of passivating atoms", "about": "These values are gathered from the members' own records, and the series may have further members that aren't given here. A pair of members is compared in the methods that have both. The methods disagree on it if two put it in opposite orders, each by more than any stated margin, and it's otherwise too close to tell if one is within that margin. Signs are counted likewise. A percentage is null where the mean size is within the margin. Agreement between methods doesn't show that they're right.", "quantities": [{"quantity": "the binding energy against the free atoms or radicals, in eV, with the Fermi level at mid-gap in 4H-SiC", "methods_and_checks": ["Plane-wave PAW DFT, with waves that fade out about a cutoff of 510 eV and end at 561, the one k-point (¼, ¼, ¼) and 0.01 eV of Gaussian smearing. The meta-GGA r²SCAN and the screened hybrid HSE06 each relaxed all the atoms, at a fixed lattice. The learned potential PET-MAD proposed the forms. Each defect is in its lowest held charge, and a group such as OH is whole unless a note says otherwise. A layer's band edges are calculated apart, in the same functional on a k-mesh, and lined up by the potential at its inner atoms. They are the bulk material's, and lack a thin layer's confinement, though a monolayer's are those of the lone sheet. A crystal's have r²SCAN's shift from spin–orbit coupling, which nothing else has, and a glass's lie in the tails of its bands. Against 10 measured activation energies of H₂'s reaction with dangling bonds and of the H's loss, with zero-point terms, HSE06 was 0.35 eV off on average (16% of their size). That missed our marks, but beat predicting no change between like cases. The others' mean misses were: HISS 0.36 eV (17%), r²SCAN 0.39 eV (18%). At the Si and Ge of a channel, its barriers counted from H₂ in the gas were on average 0.33 eV too low (21%), and its energies to free an H atom 0.48 eV too high (18%). Some of the measured barriers count from H₂ dissolved in the oxide, which could move that first error by 0.1 eV (6%) either way. Those are all in Si, SiGe, SiC or SiO₂, and no other material's, passivant's or step's energy was checked. r²SCAN's anharmonic X–H stretches were on average 2.6% from 12 measured ones, some of them on free surfaces. That failed our check, as it did no better between like cases than predicting no change. Against 10 measured levels of dangling bonds at Si and SiC under SiO₂, HSE06 was 0.58 eV off on average (28% of the gap). That failed our check, as it did no better between like cases than predicting no change. On Si its +1/0 levels were on average 0.31 eV too low (28%), and its 0/−1 levels 0.13 eV too high (12%). On SiC those of a C adatom over a second-layer C, which may not be the measured centre, were 2.01 eV too high (62%). On the hollow site, which was tried afterwards, its +1/0 level was 0.43 eV too low (13%), and its 0/−1 level 0.92 eV too high (28%). Against 46 measured levels of main-group defects in bulk crystals, placed in the middle of such stacks' channels, HSE06 gave a value for 43, and was 0.13 eV off on average (7% of the gap). That missed our marks, but beat predicting no change between like cases. Against 24 measured levels of transition metals placed likewise, HSE06 was 0.18 eV off on average (13% of the gap). That passed our check. Against 9 measured levels in insulators, which are less surely assigned, HSE06 gave a value for 7, and was 0.54 eV off on average (8% of the insulator's calculated gap), mostly too low. That missed our marks, but beat predicting no change between like cases. Against 36 measured valence offsets at insulators, HSE06 was 0.73 eV off on average (36% of their size), mostly too low. That missed our marks, but beat predicting no change between like cases. HSE06's isotropic hyperfine couplings were a median of 22% from 9 measured ones. That missed our marks, but beat predicting no change between like cases. For SiO₂ on the polar faces of 4H-SiC, the HSE06 barrier for holes from 4H-SiC into amorphous SiO₂, at its (0001) face, is 0.64 eV (23%) under the median of 4 laboratories' measurements, which span 1.1 eV. For SiO₂ on the polar faces of 4H-SiC, the HSE06 barrier for electrons from the valence edge of 4H-SiC into amorphous SiO₂, at its (0001) face, is 0.72 eV (12%) under one laboratory's measurement."], "members": [{"member": "H", "note": "At mid-gap HSE06 has the charge +1 when bare, and +1 with the passivant. In HSE06's charge −1 the passivant has left the defect's own atoms, and bonds to C154. Bare: In charge −2 the atoms ended in different forms in HSE06 and r²SCAN, so part of their difference is one of structure.", "HSE06": 2.72, "HISS": 2.76, "r²SCAN": 2.76}, {"member": "2 H", "note": "At mid-gap HSE06 has the charge +1 when bare, and 0 with the passivant. Bare: In charge −2 the atoms ended in different forms in HSE06 and r²SCAN, so part of their difference is one of structure.", "HSE06": 4.9, "HISS": 5.03, "r²SCAN": 5.1}, {"member": "3 H", "note": "At mid-gap HSE06 has the charge +1 when bare, and +1 with the passivant. Bare: In charge −2 the atoms ended in different forms in HSE06 and r²SCAN, so part of their difference is one of structure.", "HSE06": 7.59, "HISS": 7.86, "r²SCAN": 7.77}, {"member": "4 H", "note": "At mid-gap HSE06 has the charge +1 when bare, and 0 with the passivant. Bare: In charge −2 the atoms ended in different forms in HSE06 and r²SCAN, so part of their difference is one of structure. With the passivant: In charge +1 the atoms ended in different forms in HSE06 and r²SCAN, so part of their difference is one of structure.", "HSE06": 9.73, "HISS": 9.93, "r²SCAN": 10.11}], "agreement": {"margin": 0.05, "all methods": {"on_each_member's_sign": {"agree": 4, "disagree": 0}, "on_each_pair's_order": {"agree": 6, "disagree": 0}}, "HISS against HSE06": {"on_each_member's_sign": {"agree": 4, "disagree": 0}, "on_each_pair's_order": {"agree": 6, "disagree": 0}, "mean_difference": 0.16, "mean_absolute_difference_as_percent_of_the_mean_size": 2.6, "mean_absolute_difference_in_changes_between_members_as_percent_of_their_mean_size": 3.2}, "r²SCAN against HSE06": {"on_each_member's_sign": {"agree": 4, "disagree": 0}, "on_each_pair's_order": {"agree": 6, "disagree": 0}, "mean_difference": 0.2, "mean_absolute_difference_as_percent_of_the_mean_size": 3.2, "mean_absolute_difference_in_changes_between_members_as_percent_of_their_mean_size": 4.4}}}, {"quantity": "the energy that passivation takes up, in eV, with atoms exchanged with their elements and the Fermi level at mid-gap in 4H-SiC", "methods_and_checks": ["Plane-wave PAW DFT, with waves that fade out about a cutoff of 510 eV and end at 561, the one k-point (¼, ¼, ¼) and 0.01 eV of Gaussian smearing. The meta-GGA r²SCAN and the screened hybrid HSE06 each relaxed all the atoms, at a fixed lattice. The learned potential PET-MAD proposed the forms. Each defect is in its lowest held charge, and a group such as OH is whole unless a note says otherwise. A layer's band edges are calculated apart, in the same functional on a k-mesh, and lined up by the potential at its inner atoms. They are the bulk material's, and lack a thin layer's confinement, though a monolayer's are those of the lone sheet. A crystal's have r²SCAN's shift from spin–orbit coupling, which nothing else has, and a glass's lie in the tails of its bands. Against 10 measured activation energies of H₂'s reaction with dangling bonds and of the H's loss, with zero-point terms, HSE06 was 0.35 eV off on average (16% of their size). That missed our marks, but beat predicting no change between like cases. The others' mean misses were: HISS 0.36 eV (17%), r²SCAN 0.39 eV (18%). At the Si and Ge of a channel, its barriers counted from H₂ in the gas were on average 0.33 eV too low (21%), and its energies to free an H atom 0.48 eV too high (18%). Some of the measured barriers count from H₂ dissolved in the oxide, which could move that first error by 0.1 eV (6%) either way. Those are all in Si, SiGe, SiC or SiO₂, and no other material's, passivant's or step's energy was checked. r²SCAN's anharmonic X–H stretches were on average 2.6% from 12 measured ones, some of them on free surfaces. That failed our check, as it did no better between like cases than predicting no change. Against 10 measured levels of dangling bonds at Si and SiC under SiO₂, HSE06 was 0.58 eV off on average (28% of the gap). That failed our check, as it did no better between like cases than predicting no change. On Si its +1/0 levels were on average 0.31 eV too low (28%), and its 0/−1 levels 0.13 eV too high (12%). On SiC those of a C adatom over a second-layer C, which may not be the measured centre, were 2.01 eV too high (62%). On the hollow site, which was tried afterwards, its +1/0 level was 0.43 eV too low (13%), and its 0/−1 level 0.92 eV too high (28%). Against 46 measured levels of main-group defects in bulk crystals, placed in the middle of such stacks' channels, HSE06 gave a value for 43, and was 0.13 eV off on average (7% of the gap). That missed our marks, but beat predicting no change between like cases. Against 24 measured levels of transition metals placed likewise, HSE06 was 0.18 eV off on average (13% of the gap). That passed our check. Against 9 measured levels in insulators, which are less surely assigned, HSE06 gave a value for 7, and was 0.54 eV off on average (8% of the insulator's calculated gap), mostly too low. That missed our marks, but beat predicting no change between like cases. Against 36 measured valence offsets at insulators, HSE06 was 0.73 eV off on average (36% of their size), mostly too low. That missed our marks, but beat predicting no change between like cases. HSE06's isotropic hyperfine couplings were a median of 22% from 9 measured ones. That missed our marks, but beat predicting no change between like cases. For SiO₂ on the polar faces of 4H-SiC, the HSE06 barrier for holes from 4H-SiC into amorphous SiO₂, at its (0001) face, is 0.64 eV (23%) under the median of 4 laboratories' measurements, which span 1.1 eV. For SiO₂ on the polar faces of 4H-SiC, the HSE06 barrier for electrons from the valence edge of 4H-SiC into amorphous SiO₂, at its (0001) face, is 0.72 eV (12%) under one laboratory's measurement."], "members": [{"member": "H", "note": "At mid-gap HSE06 has the charge +1 when bare, and +1 with the passivant. In HSE06's charge −1 the passivant has left the defect's own atoms, and bonds to C154. Bare: In charge −2 the atoms ended in different forms in HSE06 and r²SCAN, so part of their difference is one of structure.", "HSE06": -0.46, "HISS": -0.5, "r²SCAN": -0.43}, {"member": "2 H", "note": "At mid-gap HSE06 has the charge +1 when bare, and 0 with the passivant. Bare: In charge −2 the atoms ended in different forms in HSE06 and r²SCAN, so part of their difference is one of structure.", "HSE06": -0.37, "HISS": -0.51, "r²SCAN": -0.43}, {"member": "3 H", "note": "At mid-gap HSE06 has the charge +1 when bare, and +1 with the passivant. Bare: In charge −2 the atoms ended in different forms in HSE06 and r²SCAN, so part of their difference is one of structure.", "HSE06": -0.79, "HISS": -1.07, "r²SCAN": -0.77}, {"member": "4 H", "note": "At mid-gap HSE06 has the charge +1 when bare, and 0 with the passivant. Bare: In charge −2 the atoms ended in different forms in HSE06 and r²SCAN, so part of their difference is one of structure. With the passivant: In charge +1 the atoms ended in different forms in HSE06 and r²SCAN, so part of their difference is one of structure.", "HSE06": -0.67, "HISS": -0.88, "r²SCAN": -0.77}], "agreement": {"margin": 0.05, "all methods": {"on_each_member's_sign": {"agree": 4, "disagree": 0}, "on_each_pair's_order": {"agree": 4, "disagree": 0, "too_close_to_tell": 2}}, "HISS against HSE06": {"on_each_member's_sign": {"agree": 4, "disagree": 0}, "on_each_pair's_order": {"agree": 5, "disagree": 0, "too_close_to_tell": 1}, "mean_difference": -0.167, "mean_absolute_difference_as_percent_of_the_mean_size": 29.3, "mean_absolute_difference_in_changes_between_members_as_percent_of_their_mean_size": 53.7}, "r²SCAN against HSE06": {"on_each_member's_sign": {"agree": 4, "disagree": 0}, "on_each_pair's_order": {"agree": 4, "disagree": 0, "too_close_to_tell": 2}, "mean_difference": -0.0275, "mean_absolute_difference_as_percent_of_the_mean_size": 9.2, "mean_absolute_difference_in_changes_between_members_as_percent_of_their_mean_size": 32.0}}}, {"quantity": "the level +3/+2 with the passivant, in eV over the valence edge of 4H-SiC", "methods_and_checks": ["Plane-wave PAW DFT, with waves that fade out about a cutoff of 510 eV and end at 561, the one k-point (¼, ¼, ¼) and 0.01 eV of Gaussian smearing. The meta-GGA r²SCAN and the screened hybrid HSE06 each relaxed all the atoms, at a fixed lattice. The learned potential PET-MAD proposed the forms. Each defect is in its lowest held charge, and a group such as OH is whole unless a note says otherwise. A layer's band edges are calculated apart, in the same functional on a k-mesh, and lined up by the potential at its inner atoms. They are the bulk material's, and lack a thin layer's confinement, though a monolayer's are those of the lone sheet. A crystal's have r²SCAN's shift from spin–orbit coupling, which nothing else has, and a glass's lie in the tails of its bands. Against 10 measured activation energies of H₂'s reaction with dangling bonds and of the H's loss, with zero-point terms, HSE06 was 0.35 eV off on average (16% of their size). That missed our marks, but beat predicting no change between like cases. The others' mean misses were: HISS 0.36 eV (17%), r²SCAN 0.39 eV (18%). At the Si and Ge of a channel, its barriers counted from H₂ in the gas were on average 0.33 eV too low (21%), and its energies to free an H atom 0.48 eV too high (18%). Some of the measured barriers count from H₂ dissolved in the oxide, which could move that first error by 0.1 eV (6%) either way. Those are all in Si, SiGe, SiC or SiO₂, and no other material's, passivant's or step's energy was checked. r²SCAN's anharmonic X–H stretches were on average 2.6% from 12 measured ones, some of them on free surfaces. That failed our check, as it did no better between like cases than predicting no change. Against 10 measured levels of dangling bonds at Si and SiC under SiO₂, HSE06 was 0.58 eV off on average (28% of the gap). That failed our check, as it did no better between like cases than predicting no change. On Si its +1/0 levels were on average 0.31 eV too low (28%), and its 0/−1 levels 0.13 eV too high (12%). On SiC those of a C adatom over a second-layer C, which may not be the measured centre, were 2.01 eV too high (62%). On the hollow site, which was tried afterwards, its +1/0 level was 0.43 eV too low (13%), and its 0/−1 level 0.92 eV too high (28%). Against 46 measured levels of main-group defects in bulk crystals, placed in the middle of such stacks' channels, HSE06 gave a value for 43, and was 0.13 eV off on average (7% of the gap). That missed our marks, but beat predicting no change between like cases. Against 24 measured levels of transition metals placed likewise, HSE06 was 0.18 eV off on average (13% of the gap). That passed our check. Against 9 measured levels in insulators, which are less surely assigned, HSE06 gave a value for 7, and was 0.54 eV off on average (8% of the insulator's calculated gap), mostly too low. That missed our marks, but beat predicting no change between like cases. Against 36 measured valence offsets at insulators, HSE06 was 0.73 eV off on average (36% of their size), mostly too low. That missed our marks, but beat predicting no change between like cases. HSE06's isotropic hyperfine couplings were a median of 22% from 9 measured ones. That missed our marks, but beat predicting no change between like cases. For SiO₂ on the polar faces of 4H-SiC, the HSE06 barrier for holes from 4H-SiC into amorphous SiO₂, at its (0001) face, is 0.64 eV (23%) under the median of 4 laboratories' measurements, which span 1.1 eV. For SiO₂ on the polar faces of 4H-SiC, the HSE06 barrier for electrons from the valence edge of 4H-SiC into amorphous SiO₂, at its (0001) face, is 0.72 eV (12%) under one laboratory's measurement."], "members": [{"member": "H", "note": "In HSE06 these two charges are never the lowest together. In HSE06's charge −1 the passivant has left the defect's own atoms, and bonds to C154. Bare: In charge −2 the atoms ended in different forms in HSE06 and r²SCAN, so part of their difference is one of structure.", "HSE06": 0.65, "HISS": 0.96, "TASK": 0.41, "r²SCAN": 0.22}, {"member": "3 H", "note": "In HSE06 these two charges are never the lowest together. Bare: In charge −2 the atoms ended in different forms in HSE06 and r²SCAN, so part of their difference is one of structure.", "HSE06": 1.05, "HISS": 1.23, "TASK": 0.7, "r²SCAN": 0.55}], "agreement": {"margin": 0.05, "HISS against HSE06": {"on_each_member's_sign": {"agree": 2, "disagree": 0}, "on_each_pair's_order": {"agree": 1, "disagree": 0}, "mean_difference": 0.245, "mean_absolute_difference_as_percent_of_the_mean_size": 28.8, "mean_absolute_difference_in_changes_between_members_as_percent_of_their_mean_size": 32.5}, "TASK against HSE06": {"on_each_member's_sign": {"agree": 2, "disagree": 0}, "on_each_pair's_order": {"agree": 1, "disagree": 0}, "mean_difference": -0.295, "mean_absolute_difference_as_percent_of_the_mean_size": 34.7, "mean_absolute_difference_in_changes_between_members_as_percent_of_their_mean_size": 27.5}, "r²SCAN against HSE06": {"on_each_member's_sign": {"agree": 2, "disagree": 0}, "on_each_pair's_order": {"agree": 1, "disagree": 0}, "mean_difference": -0.465, "mean_absolute_difference_as_percent_of_the_mean_size": 54.7, "mean_absolute_difference_in_changes_between_members_as_percent_of_their_mean_size": 17.5}}}, {"quantity": "the level +3/+1 with the passivant, in eV over the valence edge of 4H-SiC", "methods_and_checks": ["Plane-wave PAW DFT, with waves that fade out about a cutoff of 510 eV and end at 561, the one k-point (¼, ¼, ¼) and 0.01 eV of Gaussian smearing. The meta-GGA r²SCAN and the screened hybrid HSE06 each relaxed all the atoms, at a fixed lattice. The learned potential PET-MAD proposed the forms. Each defect is in its lowest held charge, and a group such as OH is whole unless a note says otherwise. A layer's band edges are calculated apart, in the same functional on a k-mesh, and lined up by the potential at its inner atoms. They are the bulk material's, and lack a thin layer's confinement, though a monolayer's are those of the lone sheet. A crystal's have r²SCAN's shift from spin–orbit coupling, which nothing else has, and a glass's lie in the tails of its bands. Against 10 measured activation energies of H₂'s reaction with dangling bonds and of the H's loss, with zero-point terms, HSE06 was 0.35 eV off on average (16% of their size). That missed our marks, but beat predicting no change between like cases. The others' mean misses were: HISS 0.36 eV (17%), r²SCAN 0.39 eV (18%). At the Si and Ge of a channel, its barriers counted from H₂ in the gas were on average 0.33 eV too low (21%), and its energies to free an H atom 0.48 eV too high (18%). Some of the measured barriers count from H₂ dissolved in the oxide, which could move that first error by 0.1 eV (6%) either way. Those are all in Si, SiGe, SiC or SiO₂, and no other material's, passivant's or step's energy was checked. r²SCAN's anharmonic X–H stretches were on average 2.6% from 12 measured ones, some of them on free surfaces. That failed our check, as it did no better between like cases than predicting no change. Against 10 measured levels of dangling bonds at Si and SiC under SiO₂, HSE06 was 0.58 eV off on average (28% of the gap). That failed our check, as it did no better between like cases than predicting no change. On Si its +1/0 levels were on average 0.31 eV too low (28%), and its 0/−1 levels 0.13 eV too high (12%). On SiC those of a C adatom over a second-layer C, which may not be the measured centre, were 2.01 eV too high (62%). On the hollow site, which was tried afterwards, its +1/0 level was 0.43 eV too low (13%), and its 0/−1 level 0.92 eV too high (28%). Against 46 measured levels of main-group defects in bulk crystals, placed in the middle of such stacks' channels, HSE06 gave a value for 43, and was 0.13 eV off on average (7% of the gap). That missed our marks, but beat predicting no change between like cases. Against 24 measured levels of transition metals placed likewise, HSE06 was 0.18 eV off on average (13% of the gap). That passed our check. Against 9 measured levels in insulators, which are less surely assigned, HSE06 gave a value for 7, and was 0.54 eV off on average (8% of the insulator's calculated gap), mostly too low. That missed our marks, but beat predicting no change between like cases. Against 36 measured valence offsets at insulators, HSE06 was 0.73 eV off on average (36% of their size), mostly too low. That missed our marks, but beat predicting no change between like cases. HSE06's isotropic hyperfine couplings were a median of 22% from 9 measured ones. That missed our marks, but beat predicting no change between like cases. For SiO₂ on the polar faces of 4H-SiC, the HSE06 barrier for holes from 4H-SiC into amorphous SiO₂, at its (0001) face, is 0.64 eV (23%) under the median of 4 laboratories' measurements, which span 1.1 eV. For SiO₂ on the polar faces of 4H-SiC, the HSE06 barrier for electrons from the valence edge of 4H-SiC into amorphous SiO₂, at its (0001) face, is 0.72 eV (12%) under one laboratory's measurement."], "members": [{"member": "H", "note": "In HSE06's charge −1 the passivant has left the defect's own atoms, and bonds to C154. Bare: In charge −2 the atoms ended in different forms in HSE06 and r²SCAN, so part of their difference is one of structure.", "HSE06": 0.6, "HISS": 0.94, "TASK": 0.3, "r²SCAN": 0.22}, {"member": "3 H", "note": "Bare: In charge −2 the atoms ended in different forms in HSE06 and r²SCAN, so part of their difference is one of structure.", "HSE06": -0.1, "HISS": 0.14, "TASK": -0.47, "r²SCAN": -0.48}], "agreement": {"margin": 0.05, "HISS against HSE06": {"on_each_member's_sign": {"agree": 1, "disagree": 1}, "on_each_pair's_order": {"agree": 1, "disagree": 0}, "mean_difference": 0.29, "mean_absolute_difference_as_percent_of_the_mean_size": 82.9, "mean_absolute_difference_in_changes_between_members_as_percent_of_their_mean_size": 14.3}, "TASK against HSE06": {"on_each_member's_sign": {"agree": 2, "disagree": 0}, "on_each_pair's_order": {"agree": 1, "disagree": 0}, "mean_difference": -0.335, "mean_absolute_difference_as_percent_of_the_mean_size": 95.7, "mean_absolute_difference_in_changes_between_members_as_percent_of_their_mean_size": 10.0}, "r²SCAN against HSE06": {"on_each_member's_sign": {"agree": 2, "disagree": 0}, "on_each_pair's_order": {"agree": 1, "disagree": 0}, "mean_difference": -0.38, "mean_absolute_difference_as_percent_of_the_mean_size": 108.6, "mean_absolute_difference_in_changes_between_members_as_percent_of_their_mean_size": 0.0}}}, {"quantity": "the level +2/+1 with the passivant, in eV over the valence edge of 4H-SiC", "methods_and_checks": ["Plane-wave PAW DFT, with waves that fade out about a cutoff of 510 eV and end at 561, the one k-point (¼, ¼, ¼) and 0.01 eV of Gaussian smearing. The meta-GGA r²SCAN and the screened hybrid HSE06 each relaxed all the atoms, at a fixed lattice. The learned potential PET-MAD proposed the forms. Each defect is in its lowest held charge, and a group such as OH is whole unless a note says otherwise. A layer's band edges are calculated apart, in the same functional on a k-mesh, and lined up by the potential at its inner atoms. They are the bulk material's, and lack a thin layer's confinement, though a monolayer's are those of the lone sheet. A crystal's have r²SCAN's shift from spin–orbit coupling, which nothing else has, and a glass's lie in the tails of its bands. Against 10 measured activation energies of H₂'s reaction with dangling bonds and of the H's loss, with zero-point terms, HSE06 was 0.35 eV off on average (16% of their size). That missed our marks, but beat predicting no change between like cases. The others' mean misses were: HISS 0.36 eV (17%), r²SCAN 0.39 eV (18%). At the Si and Ge of a channel, its barriers counted from H₂ in the gas were on average 0.33 eV too low (21%), and its energies to free an H atom 0.48 eV too high (18%). Some of the measured barriers count from H₂ dissolved in the oxide, which could move that first error by 0.1 eV (6%) either way. Those are all in Si, SiGe, SiC or SiO₂, and no other material's, passivant's or step's energy was checked. r²SCAN's anharmonic X–H stretches were on average 2.6% from 12 measured ones, some of them on free surfaces. That failed our check, as it did no better between like cases than predicting no change. Against 10 measured levels of dangling bonds at Si and SiC under SiO₂, HSE06 was 0.58 eV off on average (28% of the gap). That failed our check, as it did no better between like cases than predicting no change. On Si its +1/0 levels were on average 0.31 eV too low (28%), and its 0/−1 levels 0.13 eV too high (12%). On SiC those of a C adatom over a second-layer C, which may not be the measured centre, were 2.01 eV too high (62%). On the hollow site, which was tried afterwards, its +1/0 level was 0.43 eV too low (13%), and its 0/−1 level 0.92 eV too high (28%). Against 46 measured levels of main-group defects in bulk crystals, placed in the middle of such stacks' channels, HSE06 gave a value for 43, and was 0.13 eV off on average (7% of the gap). That missed our marks, but beat predicting no change between like cases. Against 24 measured levels of transition metals placed likewise, HSE06 was 0.18 eV off on average (13% of the gap). That passed our check. Against 9 measured levels in insulators, which are less surely assigned, HSE06 gave a value for 7, and was 0.54 eV off on average (8% of the insulator's calculated gap), mostly too low. That missed our marks, but beat predicting no change between like cases. Against 36 measured valence offsets at insulators, HSE06 was 0.73 eV off on average (36% of their size), mostly too low. That missed our marks, but beat predicting no change between like cases. HSE06's isotropic hyperfine couplings were a median of 22% from 9 measured ones. That missed our marks, but beat predicting no change between like cases. For SiO₂ on the polar faces of 4H-SiC, the HSE06 barrier for holes from 4H-SiC into amorphous SiO₂, at its (0001) face, is 0.64 eV (23%) under the median of 4 laboratories' measurements, which span 1.1 eV. For SiO₂ on the polar faces of 4H-SiC, the HSE06 barrier for electrons from the valence edge of 4H-SiC into amorphous SiO₂, at its (0001) face, is 0.72 eV (12%) under one laboratory's measurement."], "members": [{"member": "H", "note": "In HSE06 these two charges are never the lowest together. In HSE06's charge −1 the passivant has left the defect's own atoms, and bonds to C154. Bare: In charge −2 the atoms ended in different forms in HSE06 and r²SCAN, so part of their difference is one of structure.", "HSE06": 0.56, "HISS": 0.92, "TASK": 0.19, "r²SCAN": 0.21}, {"member": "2 H", "note": "Bare: In charge −2 the atoms ended in different forms in HSE06 and r²SCAN, so part of their difference is one of structure.", "HSE06": 1.39, "HISS": 1.72, "TASK": 1.15, "r²SCAN": 0.96}, {"member": "3 H", "note": "In HSE06 these two charges are never the lowest together. Bare: In charge −2 the atoms ended in different forms in HSE06 and r²SCAN, so part of their difference is one of structure.", "HSE06": -1.25, "HISS": -0.96, "TASK": -1.63, "r²SCAN": -1.51}, {"member": "4 H", "note": "In HSE06 these two charges are never the lowest together. Bare: In charge −2 the atoms ended in different forms in HSE06 and r²SCAN, so part of their difference is one of structure. With the passivant: In charge +1 the atoms ended in different forms in HSE06 and r²SCAN, so part of their difference is one of structure.", "HSE06": 1.49, "HISS": 1.88, "TASK": 1.22, "r²SCAN": 1.04}], "agreement": {"margin": 0.05, "HISS against HSE06": {"on_each_member's_sign": {"agree": 4, "disagree": 0}, "on_each_pair's_order": {"agree": 6, "disagree": 0}, "mean_difference": 0.343, "mean_absolute_difference_as_percent_of_the_mean_size": 29.2, "mean_absolute_difference_in_changes_between_members_as_percent_of_their_mean_size": 3.6}, "TASK against HSE06": {"on_each_member's_sign": {"agree": 4, "disagree": 0}, "on_each_pair's_order": {"agree": 6, "disagree": 0}, "mean_difference": -0.315, "mean_absolute_difference_as_percent_of_the_mean_size": 26.9, "mean_absolute_difference_in_changes_between_members_as_percent_of_their_mean_size": 5.7}, "r²SCAN against HSE06": {"on_each_member's_sign": {"agree": 4, "disagree": 0}, "on_each_pair's_order": {"agree": 6, "disagree": 0}, "mean_difference": -0.372, "mean_absolute_difference_as_percent_of_the_mean_size": 31.8, "mean_absolute_difference_in_changes_between_members_as_percent_of_their_mean_size": 7.2}}}, {"quantity": "the level +1/0 with the passivant, in eV over the valence edge of 4H-SiC", "methods_and_checks": ["Plane-wave PAW DFT, with waves that fade out about a cutoff of 510 eV and end at 561, the one k-point (¼, ¼, ¼) and 0.01 eV of Gaussian smearing. The meta-GGA r²SCAN and the screened hybrid HSE06 each relaxed all the atoms, at a fixed lattice. The learned potential PET-MAD proposed the forms. Each defect is in its lowest held charge, and a group such as OH is whole unless a note says otherwise. A layer's band edges are calculated apart, in the same functional on a k-mesh, and lined up by the potential at its inner atoms. They are the bulk material's, and lack a thin layer's confinement, though a monolayer's are those of the lone sheet. A crystal's have r²SCAN's shift from spin–orbit coupling, which nothing else has, and a glass's lie in the tails of its bands. Against 10 measured activation energies of H₂'s reaction with dangling bonds and of the H's loss, with zero-point terms, HSE06 was 0.35 eV off on average (16% of their size). That missed our marks, but beat predicting no change between like cases. The others' mean misses were: HISS 0.36 eV (17%), r²SCAN 0.39 eV (18%). At the Si and Ge of a channel, its barriers counted from H₂ in the gas were on average 0.33 eV too low (21%), and its energies to free an H atom 0.48 eV too high (18%). Some of the measured barriers count from H₂ dissolved in the oxide, which could move that first error by 0.1 eV (6%) either way. Those are all in Si, SiGe, SiC or SiO₂, and no other material's, passivant's or step's energy was checked. r²SCAN's anharmonic X–H stretches were on average 2.6% from 12 measured ones, some of them on free surfaces. That failed our check, as it did no better between like cases than predicting no change. Against 10 measured levels of dangling bonds at Si and SiC under SiO₂, HSE06 was 0.58 eV off on average (28% of the gap). That failed our check, as it did no better between like cases than predicting no change. On Si its +1/0 levels were on average 0.31 eV too low (28%), and its 0/−1 levels 0.13 eV too high (12%). On SiC those of a C adatom over a second-layer C, which may not be the measured centre, were 2.01 eV too high (62%). On the hollow site, which was tried afterwards, its +1/0 level was 0.43 eV too low (13%), and its 0/−1 level 0.92 eV too high (28%). Against 46 measured levels of main-group defects in bulk crystals, placed in the middle of such stacks' channels, HSE06 gave a value for 43, and was 0.13 eV off on average (7% of the gap). That missed our marks, but beat predicting no change between like cases. Against 24 measured levels of transition metals placed likewise, HSE06 was 0.18 eV off on average (13% of the gap). That passed our check. Against 9 measured levels in insulators, which are less surely assigned, HSE06 gave a value for 7, and was 0.54 eV off on average (8% of the insulator's calculated gap), mostly too low. That missed our marks, but beat predicting no change between like cases. Against 36 measured valence offsets at insulators, HSE06 was 0.73 eV off on average (36% of their size), mostly too low. That missed our marks, but beat predicting no change between like cases. HSE06's isotropic hyperfine couplings were a median of 22% from 9 measured ones. That missed our marks, but beat predicting no change between like cases. For SiO₂ on the polar faces of 4H-SiC, the HSE06 barrier for holes from 4H-SiC into amorphous SiO₂, at its (0001) face, is 0.64 eV (23%) under the median of 4 laboratories' measurements, which span 1.1 eV. For SiO₂ on the polar faces of 4H-SiC, the HSE06 barrier for electrons from the valence edge of 4H-SiC into amorphous SiO₂, at its (0001) face, is 0.72 eV (12%) under one laboratory's measurement."], "members": [{"member": "H", "note": "In HSE06's charge −1 the passivant has left the defect's own atoms, and bonds to C154. Bare: In charge −2 the atoms ended in different forms in HSE06 and r²SCAN, so part of their difference is one of structure.", "HSE06": 1.91, "HISS": 2.23, "TASK": 1.7, "r²SCAN": 1.51}, {"member": "2 H", "note": "Bare: In charge −2 the atoms ended in different forms in HSE06 and r²SCAN, so part of their difference is one of structure.", "HSE06": 1.53, "HISS": 1.87, "TASK": 1.28, "r²SCAN": 1.24}, {"member": "3 H", "note": "Bare: In charge −2 the atoms ended in different forms in HSE06 and r²SCAN, so part of their difference is one of structure.", "HSE06": 1.99, "HISS": 2.36, "TASK": 1.86, "r²SCAN": 1.58}, {"member": "4 H", "note": "In HSE06 these two charges are never the lowest together. Bare: In charge −2 the atoms ended in different forms in HSE06 and r²SCAN, so part of their difference is one of structure. With the passivant: In charge +1 the atoms ended in different forms in HSE06 and r²SCAN, so part of their difference is one of structure.", "HSE06": -0.3, "HISS": -0.11, "TASK": -0.76, "r²SCAN": -0.69}], "agreement": {"margin": 0.05, "HISS against HSE06": {"on_each_member's_sign": {"agree": 4, "disagree": 0}, "on_each_pair's_order": {"agree": 6, "disagree": 0}, "mean_difference": 0.305, "mean_absolute_difference_as_percent_of_the_mean_size": 21.3, "mean_absolute_difference_in_changes_between_members_as_percent_of_their_mean_size": 7.7}, "TASK against HSE06": {"on_each_member's_sign": {"agree": 4, "disagree": 0}, "on_each_pair's_order": {"agree": 6, "disagree": 0}, "mean_difference": -0.262, "mean_absolute_difference_as_percent_of_the_mean_size": 18.3, "mean_absolute_difference_in_changes_between_members_as_percent_of_their_mean_size": 14.2}, "r²SCAN against HSE06": {"on_each_member's_sign": {"agree": 4, "disagree": 0}, "on_each_pair's_order": {"agree": 6, "disagree": 0}, "mean_difference": -0.372, "mean_absolute_difference_as_percent_of_the_mean_size": 26.0, "mean_absolute_difference_in_changes_between_members_as_percent_of_their_mean_size": 5.1}}}, {"quantity": "the level 0/−1 with the passivant, in eV over the valence edge of 4H-SiC", "methods_and_checks": ["Plane-wave PAW DFT, with waves that fade out about a cutoff of 510 eV and end at 561, the one k-point (¼, ¼, ¼) and 0.01 eV of Gaussian smearing. The meta-GGA r²SCAN and the screened hybrid HSE06 each relaxed all the atoms, at a fixed lattice. The learned potential PET-MAD proposed the forms. Each defect is in its lowest held charge, and a group such as OH is whole unless a note says otherwise. A layer's band edges are calculated apart, in the same functional on a k-mesh, and lined up by the potential at its inner atoms. They are the bulk material's, and lack a thin layer's confinement, though a monolayer's are those of the lone sheet. A crystal's have r²SCAN's shift from spin–orbit coupling, which nothing else has, and a glass's lie in the tails of its bands. Against 10 measured activation energies of H₂'s reaction with dangling bonds and of the H's loss, with zero-point terms, HSE06 was 0.35 eV off on average (16% of their size). That missed our marks, but beat predicting no change between like cases. The others' mean misses were: HISS 0.36 eV (17%), r²SCAN 0.39 eV (18%). At the Si and Ge of a channel, its barriers counted from H₂ in the gas were on average 0.33 eV too low (21%), and its energies to free an H atom 0.48 eV too high (18%). Some of the measured barriers count from H₂ dissolved in the oxide, which could move that first error by 0.1 eV (6%) either way. Those are all in Si, SiGe, SiC or SiO₂, and no other material's, passivant's or step's energy was checked. r²SCAN's anharmonic X–H stretches were on average 2.6% from 12 measured ones, some of them on free surfaces. That failed our check, as it did no better between like cases than predicting no change. Against 10 measured levels of dangling bonds at Si and SiC under SiO₂, HSE06 was 0.58 eV off on average (28% of the gap). That failed our check, as it did no better between like cases than predicting no change. On Si its +1/0 levels were on average 0.31 eV too low (28%), and its 0/−1 levels 0.13 eV too high (12%). On SiC those of a C adatom over a second-layer C, which may not be the measured centre, were 2.01 eV too high (62%). On the hollow site, which was tried afterwards, its +1/0 level was 0.43 eV too low (13%), and its 0/−1 level 0.92 eV too high (28%). Against 46 measured levels of main-group defects in bulk crystals, placed in the middle of such stacks' channels, HSE06 gave a value for 43, and was 0.13 eV off on average (7% of the gap). That missed our marks, but beat predicting no change between like cases. Against 24 measured levels of transition metals placed likewise, HSE06 was 0.18 eV off on average (13% of the gap). That passed our check. Against 9 measured levels in insulators, which are less surely assigned, HSE06 gave a value for 7, and was 0.54 eV off on average (8% of the insulator's calculated gap), mostly too low. That missed our marks, but beat predicting no change between like cases. Against 36 measured valence offsets at insulators, HSE06 was 0.73 eV off on average (36% of their size), mostly too low. That missed our marks, but beat predicting no change between like cases. HSE06's isotropic hyperfine couplings were a median of 22% from 9 measured ones. That missed our marks, but beat predicting no change between like cases. For SiO₂ on the polar faces of 4H-SiC, the HSE06 barrier for holes from 4H-SiC into amorphous SiO₂, at its (0001) face, is 0.64 eV (23%) under the median of 4 laboratories' measurements, which span 1.1 eV. For SiO₂ on the polar faces of 4H-SiC, the HSE06 barrier for electrons from the valence edge of 4H-SiC into amorphous SiO₂, at its (0001) face, is 0.72 eV (12%) under one laboratory's measurement."], "members": [{"member": "H", "note": "In HSE06's charge −1 the passivant has left the defect's own atoms, and bonds to C154. Bare: In charge −2 the atoms ended in different forms in HSE06 and r²SCAN, so part of their difference is one of structure.", "HSE06": 2.28, "HISS": 2.69, "TASK": 1.99, "r²SCAN": 1.9}, {"member": "2 H", "note": "In HSE06 these two charges are never the lowest together. Bare: In charge −2 the atoms ended in different forms in HSE06 and r²SCAN, so part of their difference is one of structure.", "HSE06": 2.94, "HISS": 3.4, "TASK": 2.81, "r²SCAN": 2.48}, {"member": "3 H", "note": "Bare: In charge −2 the atoms ended in different forms in HSE06 and r²SCAN, so part of their difference is one of structure.", "HSE06": 2.51, "HISS": 2.99, "TASK": 2.27, "r²SCAN": 2.14}], "agreement": {"margin": 0.05, "HISS against HSE06": {"on_each_member's_sign": {"agree": 3, "disagree": 0}, "on_each_pair's_order": {"agree": 3, "disagree": 0}, "mean_difference": 0.45, "mean_absolute_difference_as_percent_of_the_mean_size": 17.5, "mean_absolute_difference_in_changes_between_members_as_percent_of_their_mean_size": 10.6}, "TASK against HSE06": {"on_each_member's_sign": {"agree": 3, "disagree": 0}, "on_each_pair's_order": {"agree": 3, "disagree": 0}, "mean_difference": -0.22, "mean_absolute_difference_as_percent_of_the_mean_size": 8.5, "mean_absolute_difference_in_changes_between_members_as_percent_of_their_mean_size": 24.2}, "r²SCAN against HSE06": {"on_each_member's_sign": {"agree": 3, "disagree": 0}, "on_each_pair's_order": {"agree": 3, "disagree": 0}, "mean_difference": -0.403, "mean_absolute_difference_as_percent_of_the_mean_size": 15.7, "mean_absolute_difference_in_changes_between_members_as_percent_of_their_mean_size": 13.6}}}]}